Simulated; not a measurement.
{"formula": "Ba3SrCu4", "space_group": "P3m1", "property": "electric field gradients and quadrupole couplings", "method": {"name": "r²SCAN+rVV10", "program": "dft", "known_error": "In our tests on 74 crystals, 83 quadrupole couplings of various elements lay typically 10% from the measured ones, and within 25% four times in five, though small ones can be far off."}, "notes": ["The gradients are for atoms at rest. Vzz is the tensor's principal value of largest size. A coupling is the size of eQVzz/h, for the isotope's tabulated quadrupole moment Q (Stone, IAEA, INDC(NDS)-0833, 2021). A site's number counts its element's sites in the structure's order."], "caution": "Some of these results are doubtful; see the notes after them.", "values": {"sites": {"Ba1": {"Vzz_1e21_V_per_m2": -4.16, "asymmetry": 0.0, "isotope": "137Ba", "quadrupole_coupling_size_MHz": 23.8, "highest_NQR_line_MHz": 11.9}, "Ba2": {"Vzz_1e21_V_per_m2": -4.04, "asymmetry": 0.0, "isotope": "137Ba", "quadrupole_coupling_size_MHz": 23.0, "highest_NQR_line_MHz": 11.5}, "Ba3": {"Vzz_1e21_V_per_m2": -4.54, "asymmetry": 0.0, "isotope": "137Ba", "quadrupole_coupling_size_MHz": 25.9, "highest_NQR_line_MHz": 13.0}, "Sr": {"Vzz_1e21_V_per_m2": null}, "Cu1": {"Vzz_1e21_V_per_m2": 5.13, "asymmetry": 0.0, "Vzz_axis": "along c", "isotope": "63Cu", "quadrupole_coupling_size_MHz": 27.3, "highest_NQR_line_MHz": 13.7}, "Cu2": {"Vzz_1e21_V_per_m2": 5.27, "asymmetry": 0.0, "Vzz_axis": "along c", "isotope": "63Cu", "quadrupole_coupling_size_MHz": 28.1, "highest_NQR_line_MHz": 14.0}, "Cu3": {"Vzz_1e21_V_per_m2": 5.39, "asymmetry": 0.0, "Vzz_axis": "along c", "isotope": "63Cu", "quadrupole_coupling_size_MHz": 28.6, "highest_NQR_line_MHz": 14.3}, "Cu4": {"Vzz_1e21_V_per_m2": 5.08, "asymmetry": 0.0, "Vzz_axis": "along c", "isotope": "63Cu", "quadrupole_coupling_size_MHz": 27.0, "highest_NQR_line_MHz": 13.5}}}, "structure": {"cell": {"a": 4.385, "c": 16.179}, "sites": [["Ba", "1a", 0, 0, 0], ["Ba", "1a", 0, 0, 0.2568], ["Ba", "1b", "1/3", "2/3", 0.5119], ["Sr", "1b", "1/3", "2/3", 0.7596], ["Cu", "1a", 0, 0, 0.6415], ["Cu", "1b", "1/3", "2/3", 0.1282], ["Cu", "1c", "2/3", "1/3", 0.1283], ["Cu", "1c", "2/3", "1/3", 0.6413]], "relaxed_in": "r²SCAN+rVV10", "starting_structure": "a calculated one from the Open Quantum Materials Database"}, "ground_state": {"method": "r²SCAN+rVV10", "program": "dft", "energy_above_hull_meV_per_atom": 6, "magnetic_order": "none"}, "notes_on_the_results": {"notes": ["In 10²¹ V/m², Vzz comes out as +0.19 (asymmetry 0.00) at Sr. That isn't given as a value, since it changes much with the k-points.", "By Löwdin's projections, Cu1's d orbitals hold 9.78 electrons, and dxy + dx²−y² − (dxz + dyz)/2 − dz² is 0.00, with z along the axis of Vzz; Cu2's d orbitals hold 9.78 electrons, and dxy + dx²−y² − (dxz + dyz)/2 − dz² is +0.01, with z along the axis of Vzz; Cu3's d orbitals hold 9.78 electrons, and dxy + dx²−y² − (dxz + dyz)/2 − dz² is 0.00, with z along the axis of Vzz. These counts move charge from anions to cations, so they compare only between sites with like neighbours, and to about 0.03 electron. A positive imbalance makes Vzz more positive, but uneven p orbitals, which aren't counted, often outweigh it.", "At Ba1, Ba2 and Ba3, a coarser mesh of k-points may change the gradient by up to a quarter, or by 0.04 × 10²¹ V/m² where it is small."]}, "run_times": {"this_property": ["r²SCAN+rVV10 single point with electric field gradients, 2 runs (8 atoms): 28 s (900 k-points) and 42 s (1,815 k-points) on 16 vCPUs (AMD EPYC).", "r²SCAN+rVV10 single point (8 atoms, 363 k-points): 65 s on 4 vCPUs (AMD EPYC).", "Together these used 23 vCPU-minutes."]}}